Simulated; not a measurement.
{"formula": "RaPbCl4", "space_group": "P4/mmm", "property": "refractive index and optical absorption", "method": {"name": "r²SCAN with spin–orbit coupling, by independent particles, with the shift that would give HSE06's gap without the coupling, and without excitons, local fields or phonons", "program": "dft", "known_error": "In our tests it missed 15 measured gaps of compounds of Tl, Pb or Bi by 0.4 eV on average, mostly too low, and eight refractive indices were 4% too high."}, "notes": ["Each transition is smeared by 0.1 eV, which limits how well an onset is placed.", "In our tests on five halides of Tl or Pb, HSE06's gap with the coupling was 0.4 to 1.0 eV narrower than the measured one.", "The remaining notes are on the crystal's structure and ground state.", "Nearly all the compounds of Ra from which the hull is built are copies of like elements' compounds, so a missing competing phase is likelier than usual.", "Without spin–orbit coupling, the gap in r²SCAN+rVV10 of a halide of Tl or Pb is typically about 10% too narrow.", "With spin–orbit coupling a gap in r²SCAN+rVV10 is usually too narrow, so it needn't be nearer the real one than the gap without."], "values": {"refractive_index_at_long_wavelengths": 1.9, "electronic_permittivity": 3.63, "refractive_index_at_589_nm": 1.96, "refractive_index_at_589_nm_by_polarisation": {"across c": 1.96, "along c": 1.95}, "birefringence_at_long_wavelengths": 0.011, "birefringence_at_589_nm": 0.014, "abbe_number": 23, "onset_of_direct_absorption_at_1_per_μm_eV": 4.25, "onset_above_band_gap_eV": 0.48, "onset_of_direct_absorption_at_10_per_μm_eV": 4.7, "direct_absorption_at_589_nm_per_μm": 0, "efficiency_of_an_ideal_solar_cell_0.5_μm_thick_by_direct_absorption_percent": 0.0}, "structure": {"cell": {"a": 5.081, "c": 7.281}, "sites": [["Ra", "1a", 0, 0, 0], ["Pb", "1d", 0.5, 0.5, 0.5], ["Cl", "4i", 0, 0.5, 0.2666]], "relaxed_in": "r²SCAN+rVV10", "starting_structure": "a guess, made by putting other elements into another crystal's structure, with its cell estimated from like compounds, by learned potentials and a fit to DFT's volumes"}, "ground_state": {"method": "r²SCAN+rVV10", "program": "dft", "energy_above_hull_meV_per_atom": 43, "magnetic_order": "none"}, "notes_on_the_results": {"notes": ["Every transition is moved up by 0.70 eV, which without the coupling would make the least direct gap 4.68 eV, as in HSE06. The coupling narrows r²SCAN's least direct gap by 0.51 eV, to 3.47 eV, which the shift makes 4.16 eV. It narrows r²SCAN's band gap by 0.45 eV, and the same change turns the 4.22 eV in HSE06 into 3.77 eV.", "Some polarisation reaches 1 per μm at 4.21 eV, and at 4.54 eV all of them do, a spread of 0.33 eV. By axis, it is first reached at 4.21 eV across c and 4.54 eV along c.", "Up to 11 eV, the mean ε₂, smoothed by 0.1 eV, has peaks of 4.4 at 5.0 eV and 4.8 at 6.9 eV.", "Without the coupling, by the same functional and shift, absorption would reach 1 per μm at 4.71 eV, which is 0.49 eV above its band gap of 4.22 eV; the spread between polarisations would be 0.38 eV; the index at 589 nm would be 1.92; the Abbe number would be 28.3; a film's efficiency would be 0.0%."]}, "run_times": {"this_property": ["r²SCAN single point, 2 runs (6 atoms): 5 s (64 k-points) and 9 s (192 k-points) on 4 vCPUs (Intel Xeon).", "r²SCAN single point with band energies, 2 runs (6 atoms, 64 k-points): 7 s (bands at 41 k-points) and 7 s (bands at 7 k-points) on 4 vCPUs (Intel Xeon).", "HSE06 single point (6 atoms, 32 k-points): 9 s on 16 vCPUs (Intel Xeon).", "r²SCAN+SOC single point with band energies (6 atoms, 64 k-points, with a search for the band edges over many further k-points): 71 s on 16 vCPUs (Intel Xeon).", "r²SCAN+SOC single point with independent-particle optics (6 atoms, 108 k-points, 13,500-point k-mesh for the optics, 78 empty bands): 19 min on 32 vCPUs (Intel Xeon).", "r²SCAN single point with independent-particle optics (6 atoms, 108 k-points, 13,500-point k-mesh for the optics, 39 empty bands): 2.1 min on 16 vCPUs (Intel Xeon).", "r²SCAN single point with independent-particle optics (6 atoms, 96 k-points, 39 empty bands, k·p interpolation between the k-points): 65 s on 4 vCPUs (Intel Xeon).", "Together these used 11 vCPU-hours."]}}